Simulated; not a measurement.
{"formula": "Ag2In2Te3S", "space_group": "C2", "property": "spontaneous polarisation and its reversal", "method": {"name": "r²SCAN+rVV10, with a search for a non-polar structure from which the Berry phase could be followed, at 0 K", "program": "The DFT code, with our own scripts for that search", "known_error": "The error of these figures isn't known, since our tests against measurement counted no such run."}, "notes": ["Of four far references that were found, DFT was given only the one that a learned potential, PET-OMat, chose after relaxing each itself. No value here is the potential's.", "The search can miss a real ferroelectric, as in our tests it did NaNO₂, which reverses by turning its groups.", "The values leave out spin–orbit coupling.", "The remaining notes are on the crystal's structure and ground state.", "r²SCAN+rVV10 puts Cu's and Ag's filled d levels too high, so such a compound's gap is typically 0.6 to 1.1 eV too narrow, and can close.", "With spin–orbit coupling a gap in r²SCAN+rVV10 is usually too narrow, so it needn't be nearer the real one than the gap without."], "caution": "Some of these results are doubtful; see the notes after them.", "structure": {"cell": {"a": 13.753, "b": 6.366, "c": 6.272, "beta": 116.12}, "sites": [["Ag", "4c", 0.1113, 0, 0.8247], ["In", "4c", 0.1216, 0.4691, 0.3816], ["Te", "2a", 0, 0.735, 0], ["Te", "4c", 0.248, 0.2225, 0.2353], ["S", "2b", 0, 0.2532, 0.5]], "relaxed_in": "r²SCAN+rVV10", "starting_structure": "a calculated one, made by putting other elements into a structure from the Materials Project or the Crystallography Open Database and relaxing it with the learned potential PET-OMat"}, "values": {"spontaneous_polarisation_μC_per_cm2": null, "switching_barrier_upper_bound_meV_per_atom": null, "polar_well_depth_upper_bound_meV_per_atom": null, "ideal_switching_field_upper_bound_MV_per_cm": null}, "ground_state": {"method": "r²SCAN+rVV10", "program": "dft", "energy_above_hull_meV_per_atom": 22, "magnetic_order": "none"}, "notes_on_the_results": {"notes": ["This run failed a check, so its figures are only in these notes, as calculated, and aren't given as values. The non-polar structure that was found is so distant that, without a firm path to it, it says little of the polar well.", "No polarisation or barrier is given. The reference is a non-polar structure halfway to the reversed crystal, but it has no gap, or one under 0.15 eV, in r²SCAN+rVV10 (whose gaps are usually too narrow). Each atom is taken straight to a nearby place of its kind in the reversed copy, so routes on which a group turns far, and most on which layers slide, aren't tried.", "Relaxed with its symmetry held, the reference has space group P-1, and came out 240 meV per atom above the crystal.", "With its own axes and origin, it has a = 6.099 Å, b = 6.744 Å, c = 6.779 Å, alpha = 102.64°, beta = 109.27° and gamma = 112.27°, with Ag at 2i (0.0653, 0.3761, 0.8469), In at 2i (0.4695, 0.8124, 0.6572), Te at 1a (0, 0, 0), Te at 2i (0.4738, 0.2503, 0.7531) and S at 1g (0, 0.5, 0.5).", "The search found only far references, which take a large shear, or a shift of over 1.2 Å for some atom or 0.56 Å as a root mean square. A real crystal may well not switch by so long a route."]}, "run_times": {"this_property": ["The learned potential PET-OMat, screening of polarisation-switching paths (8 atoms, 4 paths): 26 s on 4 vCPUs (AMD EPYC).", "r²SCAN+rVV10 relaxation, 2 runs (8 atoms): 25 s (180 k-points, 6 steps) and 47 s (96 k-points, 23 steps) on 16 vCPUs (AMD EPYC).", "r²SCAN+rVV10 single point (8 atoms, 448 k-points): 15 s on 16 vCPUs (AMD EPYC).", "Together these used 25 vCPU-minutes."]}}